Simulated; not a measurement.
{"formula": "C17H19IrOS", "space_group": "P-1", "property": "refractive index and optical absorption", "method": {"name": "r²SCAN+rVV10 by independent particles, moved to HSE06's gap, without excitons, local fields, phonons or spin–orbit coupling", "program": "dft", "known_error": "In our tests on three crystals of molecules or rare-gas atoms the refractive index was 6 to 9% too high, partly because their relaxed cells are denser than the measured ones."}, "notes": ["If p, d or f levels of Ir form a band edge, spin–orbit coupling mixes them, which can brighten a weak or forbidden transition, though not one that parity forbids, and can shrink the spread between polarisations.", "If this gap lies between the filled and the empty d levels of Ir, excitations within that shell can absorb light far below it.", "The onsets rest on HSE06's gap, which is too narrow in such crystals, and leave out excitons, which lower a real edge and so take back much of that error, or reverse it. In our two tests, that gap lay 0.3 and 0.4 eV above the measured edge of absorption.", "The remaining notes are on the crystal's structure and ground state.", "In a crystal of molecules, the gap in r²SCAN+rVV10 was typically 35 to 45% narrower than by G₀W₀ in our tests."], "values": {"refractive_index_at_long_wavelengths": 1.89, "electronic_permittivity": 3.59, "refractive_index_at_589_nm": 1.96, "refractive_index_at_589_nm_by_polarisation": {"at 7° from b": 1.88, "nearly perpendicular to the bc plane": 1.95, "at 17° from c": 2.05}, "birefringence_at_long_wavelengths": 0.158, "birefringence_at_589_nm": 0.174, "abbe_number": 15, "onset_of_direct_absorption_at_1_per_μm_eV": 2.95, "onset_above_band_gap_eV": 0.01, "onset_of_direct_absorption_at_10_per_μm_eV": 3.61, "direct_absorption_at_589_nm_per_μm": 0, "efficiency_of_an_ideal_solar_cell_0.5_μm_thick_by_direct_absorption_percent": 3.2}, "structure": {"cell": {"a": 8.724, "b": 9.242, "c": 10.257, "alpha": 67.29, "beta": 77.24, "gamma": 73.31}, "sites": [["Ir", "2i", 0.11, 0.3155, 0.1156], ["H", "2i", 0.0781, 0.6219, 0.5433], ["H", "2i", 0.0967, 0.0016, 0.0364], ["H", "2i", 0.1068, 0.8166, 0.4418], ["H", "2i", 0.1514, 0.8317, 0.1872], ["H", "2i", 0.15, 1.045, 0.6954], ["H", "2i", 0.1832, 0.8706, 0.8472], ["H", "2i", 0.2242, 0.6938, 0.5818], ["H", "2i", 0.1938, 0.3841, 0.4066], ["H", "2i", 0.2602, 0.8585, 0.6763], ["H", "2i", 0.3003, 0.9289, 0.0672], ["H", "2i", 0.2874, 0.189, 0.5094], ["H", "2i", 0.3327, 0.3754, 0.5933], ["H", "2i", 0.3392, 0.5859, 0.1715], ["H", "2i", 0.3866, 0.2896, 0.3422], ["H", "2i", 0.3948, 0.5956, 0.3952], ["H", "2i", 0.4582, 0.3816, 0.0381], ["H", "2i", 0.4833, 0.0155, 0.1195], ["H", "2i", 0.4934, 0.9382, 0.3039], ["H", "2i", 0.4867, 0.8625, 0.796], ["C", "2i", 0.0043, 0.8823, 0.7276], ["C", "2i", 0.0194, 0.204, 0.3517], ["C", "2i", 0.0814, 0.3662, 0.7942], ["C", "2i", 0.1042, 0.7274, 0.5496], ["C", "2i", 0.1511, 0.0566, 0.2025], ["C", "2i", 0.1768, 0.949, 0.119], ["C", "2i", 0.1583, 0.915, 0.7369], ["C", "2i", 0.1914, 0.1991, 0.331], ["C", "2i", 0.2456, 0.3617, 0.8092], ["C", "2i", 0.2722, 0.1013, 0.2461], ["C", "2i", 0.2693, 0.2695, 0.4003], ["C", "2i", 0.2772, 0.3575, 0.9398], ["C", "2i", 0.3634, 0.3755, 0.6901], ["C", "2i", 0.4294, 0.3786, 0.9417], ["C", "2i", 0.4498, 0.0466, 0.2159], ["C", "2i", 0.4554, 0.6023, 0.1775], ["C", "2i", 0.4867, 0.6068, 0.3036], ["O", "2i", 0.0367, 0.3582, 0.6935], ["S", "2i", 0.0642, 0.6021, 0.0556]], "relaxed_in": "r²SCAN+rVV10", "starting_structure": "a measured one from the Crystallography Open Database"}, "ground_state": {"method": "r²SCAN+rVV10", "program": "dft", "energy_above_hull_meV_per_atom": 151, "magnetic_order": "none"}, "notes_on_the_results": {"notes": ["Every transition is moved up by 0.88 eV, which makes the least direct gap 2.94 eV, as in HSE06. That is also its band gap.", "The transition across r²SCAN+rVV10's least direct gap, at Γ, is weak: its Kane energy 2|p|²/m is 0.07 eV, as a mean over polarisations. The first transition at that point whose mean Kane energy is 1 eV or more lies 2.20 eV higher.", "Some polarisation reaches 1 per μm at 2.94 eV, and each has done so by 3.42 eV. But they don't all reach it at once until 3.97 eV.", "Up to 10 eV, the mean ε₂, smoothed by 0.1 eV, has 9 peaks, of which the lowest in energy and the most prominent are 1.4 at 3.7 eV, 3.1 at 4.9 eV, 3.8 at 5.9 eV and 2.9 at 7.6 eV.", "Sunlight (AM1.5G) offers 2.2 mA/cm² above the band gap of 2.94 eV, of which a film 500 nm thick on a mirror, with no reflection at its front, absorbs 1.3. With only the radiative loss of a perfect absorber with that gap, a film's efficiency would be 3.2%."]}, "run_times": {"this_property": ["HSE06 single point with band energies (78 atoms, 12 k-points, bands at 7 k-points): 71 s on 32 vCPUs (Intel Xeon).", "r²SCAN+rVV10 single point with independent-particle optics (78 atoms, 36 k-points, 307 bands, k·p interpolation between the k-points): 2.6 min on 16 vCPUs (Intel Xeon).", "r²SCAN+rVV10 single point with independent-particle optics (78 atoms, 36 k-points, 1 k-point for the optics, 109 empty bands): 54 s on 16 vCPUs (Intel Xeon).", "Together these used 94 vCPU-minutes."]}}